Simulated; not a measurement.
{"formula": "NaAs", "space_group": "P2_12_12_1", "property": "spin–orbit splittings at the band edges", "method": {"name": "r²SCAN with spin–orbit coupling", "program": "dft", "known_error": "In our tests on 11 semiconductors with no atom heavier than tellurium, r²SCAN's split-off energies were typically 5% under the measured ones (in Carrier and Wei, arXiv:cond-mat/0403409), while its gaps are usually too narrow, and its spin splittings have had only one test against measurement (Sakano et al., arXiv:1205.3005)."}, "notes": ["The bands, and so the gap, were made self-consistent with spin–orbit coupling, with no atom moved.", "Coordinates of k are in the reciprocal axes of the conventional cell."], "values": {"r²SCAN_gap_without_the_coupling_eV": 0.87, "r²SCAN_gap_with_the_coupling_eV": 0.86, "valence_top_at": "near k = (0, 0.21, 0)", "conduction_bottom_at": "near k = (0, 0.02, 0)", "valence_spin_splitting_meV": 8, "conduction_spin_splitting_meV": 6, "conduction_spin_splitting_coefficient_α_eV_Å": 0.15}, "structure": {"cell": {"a": 5.906, "b": 6.24, "c": 10.468}, "sites": [["Na", "4a", 0.1133, 0.1003, 0.4225], ["Na", "4a", 0.1534, 0.3386, 0.7937], ["As", "4a", 0.1153, 0.5379, 0.5392], ["As", "4a", 0.1536, 0.1699, 0.1268]], "relaxed_in": "r²SCAN", "starting_structure": "a calculated one from the Materials Project"}, "ground_state": {"method": "r²SCAN", "program": "dft", "energy_above_hull_meV_per_atom": 0, "magnetic_order": "none"}, "notes_on_the_results": {"notes": ["Without the coupling, neither edge is a threefold level that lies clear of the other bands, so no split-off energy is given.", "Spins at the valence edge: the band's two branches lie 7.9 meV apart. The edge is a valley away from the k-points at which time reversal makes them meet, so it has no linear coefficient. Of such points the band comes nearest to the edge at Γ, 60 meV lower, near which its branches part by 2αk, with α of 0.21 eV Å along [1 0 0], 0.14 along [0 0 1], and next to nothing at right angles to both.", "Spins at the conduction edge: the band's two branches lie 6.1 meV apart. The edge lies 0.021 Å⁻¹ from Γ, where time reversal makes them meet, and under 1 meV lower than the band there. Near Γ they part by 2αk, with a linear coefficient α of 0.15 eV Å along [0 1 0], 0.11 along [1 0 0], and next to nothing at right angles to both. The spins point towards the point or away from it, in a radial pattern. Their component along any one axis makes up at most 59% of their squared length, with each direction of k weighted by its splitting squared. Rashba's pattern makes up 0% of the spins' squared length, with the same weights.", "The remaining notes are on the crystal's structure and ground state.", "At its size, the gap in r²SCAN is typically 20 to 40% too narrow, by our tests, and can be under half the real one."]}, "run_times": {"this_property": ["r²SCAN+SOC single point with band energies (16 atoms, 48 k-points, with a search for the band edges over many further k-points): 95 s on 16 vCPUs (AMD EPYC)."]}}